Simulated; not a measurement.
{"material": "amorphous NbTaO₅ on GaN", "family": "amorphous insulators on GaN and silicon carbide", "design": {"channel": "GaN", "host": "Nb", "guest": "Ta", "share": 0.5, "nitrogen": 0}, "what": "one periodic stack of amorphous NbTaO₅ and GaN(0001), with two interfaces", "formula": "Ga120Nb15Ta15H18N120O84", "method": "Quenched from the melt with the learned potential PET-MAD, and partly relaxed in r²SCAN with the channel's inner planes held. The barriers use this stack's line-up, HSE06 edges for the channel, and dielectric-dependent PBE0 edges for the vibrating glass. The channel is two mirrored halves, whose backs are capped with hydrogen and face each other across a gap.", "check_against_measurements": {"summary": "Barriers for holes were compared with 18 photoemission values from three groups, mostly of simple oxides on GaN. A change of insulator within one group's values was 0.63 eV off, against 1.03 eV for predicting no change, but among the metal oxides alone it was hardly better than predicting no change. Barriers for electrons failed the same check (1.6 eV off, no better than no change), and oxynitrides, the interface's own dipole and the other properties are unchecked.", "properties": {"barrier for holes": {"bar": "missed, with an error in a change of 0.63 eV, where 0.5 was allowed and predicting no change gives 1.03", "least_change_taken_as_resolved": "0.65 eV"}}, "failed": {"barrier for electrons": "an error in a change of 1.63 eV, against a bar of 0.50 and 1.60 for predicting no change"}}, "known_limit": "Against 12 measured cases on GaN and SiC, ten of this method's conduction edges were within about 0.8 eV, as often high as low. MgO's was about 3 eV too low, and that of an oxide of Al and Ti 1.5 eV too high. So a change in the barrier for electrons between insulators was no better than predicting none.", "caveats": ["By our own rule, a cell is partly crystallised if its cations' strongest Bragg peak is over half a perfect crystal's. Glassy ones have 0.15 to 0.4 of it, and some lie between.", "The hybrid's gaps of these glasses can miss those of real films by about 2 eV either way. Silica's is 9.9 eV against a measured 8.9 (Afanas'ev and Stesmans, 2000), and MgO's barriers on GaN are 2.3 eV for holes and 0.1 for electrons, against a measured 1.2 and 2.8 (Supardan and colleagues, 2019)."], "against_photoemission": "This very pair wasn't compared. In the check's Ta₂O₅ on GaN, the insulator's conduction edge over the channel's valence edge is 0.78 eV above one group's measured value, and the barrier for holes is 0.44 eV above one group's measured value. This design may miss by another amount.", "quench_ps": 13.8, "partly_crystallised": false, "strongest_bragg_peak_of_the_cations": 0.243, "barriers_ev": {"electrons": 0.509, "holes": 1.425}, "r2scan_gap_at_one_k_point_ev": 2.328, "largest_force_left_ev_angstrom": 0.098, "structure_from_learned_potential": {"lattice_angstrom": [[9.567, 5.524, 0.0], [-9.567, 5.524, 0.0], [0.0, 0.0, 47.255]], "sites_fractional": [["Ga", 0.0009, 0.5028, 0.5934], ["Ga", 0.1631, 0.8337, 0.596], ["Ga", 0.0001, 0.0026, 0.5928], ["Ga", 0.1667, 0.3331, 0.5926], ["Ga", 0.3337, 0.6685, 0.5939], ["Ga", 0.3355, 0.1689, 0.5941], ["Ga", 0.5017, 0.499, 0.5945], ["Ga", 0.6657, 0.8309, 0.5939], ["Ga", 0.5014, 0.9983, 0.5929], ["Ga", 0.6656, 0.3323, 0.5921], ["Ga", 0.8332, 0.67, 0.5937], ["Ga", 0.8332, 0.1678, 0.592], ["N", 0.167, 0.6703, 0.5809], ["N", 0.3321, 0.9982, 0.5816], ["N", 0.1677, 0.167, 0.5799], ["N", 0.3348, 0.5012, 0.5809], ["N", 0.5005, 0.8325, 0.5793], ["N", 0.5004, 0.3339, 0.5792], ["N", 0.6657, 0.6655, 0.5796], ["N", 0.8319, 0.9995, 0.5803], ["N", 0.6659, 0.1655, 0.5788], ["N", 0.8336, 0.5023, 0.5807], ["N", 0.0005, 0.8355, 0.5798], ["N", 0.0003, 0.3357, 0.5791], ["Ga", 0.167, 0.6678, 0.5394], ["Ga", 0.3327, 0.9994, 0.5396], ["Ga", 0.167, 0.1666, 0.5388], ["Ga", 0.3342, 0.5006, 0.5393], ["Ga", 0.5004, 0.8332, 0.5387], ["Ga", 0.4998, 0.3336, 0.5386], ["Ga", 0.6664, 0.6663, 0.5389], ["Ga", 0.8328, 0.9994, 0.5389], ["Ga", 0.6664, 0.1663, 0.5383], ["Ga", 0.8335, 0.5006, 0.5391], ["Ga", 0.0003, 0.8334, 0.539], ["Ga", 0.0001, 0.3339, 0.5385], ["N", 0.0, 0.5, 0.5252], ["N", 0.1667, 0.8333, 0.5252], ["N", 0.0, 0.0, 0.5252], ["N", 0.1667, 0.3333, 0.5252], ["N", 0.3333, 0.6667, 0.5252], ["N", 0.3333, 0.1667, 0.5252], ["N", 0.5, 0.5, 0.5252], ["N", 0.6667, 0.8333, 0.5252], ["N", 0.5, 0.0, 0.5252], ["N", 0.6667, 0.3333, 0.5252], ["N", 0.8333, 0.6667, 0.5252], ["N", 0.8333, 0.1667, 0.5252], ["Ga", 0.0, 0.5, 0.4838], ["Ga", 0.1667, 0.8333, 0.4838], ["Ga", 0.0, 0.0, 0.4838], ["Ga", 0.1667, 0.3333, 0.4838], ["Ga", 0.3333, 0.6667, 0.4838], ["Ga", 0.3333, 0.1667, 0.4838], ["Ga", 0.5, 0.5, 0.4838], ["Ga", 0.6667, 0.8333, 0.4838], ["Ga", 0.5, 0.0, 0.4838], ["Ga", 0.6667, 0.3333, 0.4838], ["Ga", 0.8333, 0.6667, 0.4838], ["Ga", 0.8333, 0.1667, 0.4838], ["N", 0.1667, 0.6667, 0.4703], ["N", 0.3333, 1.0, 0.4703], ["N", 0.1667, 0.1667, 0.4703], ["N", 0.3333, 0.5, 0.4703], ["N", 0.5, 0.8333, 0.4703], ["N", 0.5, 0.3333, 0.4703], ["N", 0.6667, 0.6667, 0.4703], ["N", 0.8333, 1.0, 0.4703], ["N", 0.6667, 0.1667, 0.4703], ["N", 0.8333, 0.5, 0.4703], ["N", 0.0, 0.8333, 0.4703], ["N", 1.0, 0.3333, 0.4703], ["Ga", 0.1667, 0.6667, 0.4289], ["Ga", 0.3333, 1.0, 0.4289], ["Ga", 0.1667, 0.1667, 0.4289], ["Ga", 0.3333, 0.5, 0.4289], ["Ga", 0.5, 0.8333, 0.4289], ["Ga", 0.5, 0.3333, 0.4289], ["Ga", 0.6667, 0.6667, 0.4289], ["Ga", 0.8333, 1.0, 0.4289], ["Ga", 0.6667, 0.1667, 0.4289], ["Ga", 0.8333, 0.5, 0.4289], ["Ga", 0.0, 0.8333, 0.4289], ["Ga", 1.0, 0.3333, 0.4289], ["N", 0.0, 0.5, 0.4153], ["N", 0.1667, 0.8333, 0.4153], ["N", 0.0, 0.0, 0.4153], ["N", 0.1667, 0.3333, 0.4153], ["N", 0.3333, 0.6667, 0.4153], ["N", 0.3333, 0.1667, 0.4153], ["N", 0.5, 0.5, 0.4153], ["N", 0.6667, 0.8333, 0.4153], ["N", 0.5, 0.0, 0.4153], ["N", 0.6667, 0.3333, 0.4153], ["N", 0.8333, 0.6667, 0.4153], ["N", 0.8333, 0.1667, 0.4153], ["Ga", 0.0, 0.5, 0.3739], ["Ga", 0.1667, 0.8333, 0.3739], ["Ga", 0.0, 0.0, 0.3739], ["Ga", 0.1667, 0.3333, 0.3739], ["Ga", 0.3333, 0.6667, 0.3739], ["Ga", 0.3333, 0.1667, 0.3739], ["Ga", 0.5, 0.5, 0.3739], ["Ga", 0.6667, 0.8333, 0.3739], ["Ga", 0.5, 0.0, 0.3739], ["Ga", 0.6667, 0.3333, 0.3739], ["Ga", 0.8333, 0.6667, 0.3739], ["Ga", 0.8333, 0.1667, 0.3739], ["N", 0.1667, 0.6667, 0.3604], ["N", 0.3333, 1.0, 0.3604], ["N", 0.1667, 0.1667, 0.3604], ["N", 0.3333, 0.5, 0.3604], ["N", 0.5, 0.8333, 0.3604], ["N", 0.5, 0.3333, 0.3604], ["N", 0.6667, 0.6667, 0.3604], ["N", 0.8333, 1.0, 0.3604], ["N", 0.6667, 0.1667, 0.3604], ["N", 0.8333, 0.5, 0.3604], ["N", 0.0, 0.8333, 0.3604], ["N", 1.0, 0.3333, 0.3604], ["H", 0.3333, 1.0, 0.3388], ["H", 0.1667, 0.1667, 0.3388], ["H", 0.3333, 0.5, 0.3388], ["H", 0.5, 0.8333, 0.3388], ["H", 0.6667, 0.6667, 0.3388], ["H", 0.6667, 0.1667, 0.3388], ["H", 0.8333, 0.5, 0.3388], ["H", 0.0, 0.8333, 0.3388], ["H", 1.0, 0.3333, 0.3388], ["Ga", 0.9934, 0.4918, 0.9989], ["Ga", 0.1626, 0.8352, 0.9986], ["Ga", 0.0036, 0.0065, 0.0015], ["Ga", 0.1636, 0.338, 0.002], ["Ga", 0.333, 0.6717, 0.9979], ["Ga", 0.334, 0.165, 0.003], ["Ga", 0.4875, 0.4875, 0.9977], ["Ga", 0.6649, 0.8329, 0.0017], ["Ga", 0.4998, 0.0042, 0.0003], ["Ga", 0.6705, 0.3503, 0.9993], ["Ga", 0.8336, 0.6727, 0.0016], ["Ga", 0.8318, 0.161, 0.0012], ["N", 0.1621, 0.665, 0.0109], ["N", 0.3302, 0.9963, 0.0143], ["N", 0.1705, 0.1739, 0.0148], ["N", 0.3316, 0.5066, 0.0131], ["N", 0.4972, 0.8359, 0.0134], ["N", 0.4991, 0.3327, 0.0144], ["N", 0.6566, 0.6591, 0.0123], ["N", 0.833, 0.9966, 0.0152], ["N", 0.6685, 0.1756, 0.0117], ["N", 0.839, 0.5075, 0.0142], ["N", 0.0018, 0.8386, 0.0148], ["N", 0.9951, 0.3303, 0.0149], ["Ga", 0.1659, 0.6663, 0.0536], ["Ga", 0.3325, 0.9987, 0.0552], ["Ga", 0.167, 0.1676, 0.0556], ["Ga", 0.334, 0.5017, 0.0545], ["Ga", 0.4989, 0.8332, 0.0547], ["Ga", 0.5006, 0.3341, 0.0552], ["Ga", 0.6648, 0.6649, 0.0543], ["Ga", 0.8337, 0.9996, 0.0557], ["Ga", 0.6671, 0.1685, 0.0542], ["Ga", 0.8346, 0.5008, 0.055], ["Ga", 0.0009, 0.8342, 0.0553], ["Ga", 0.9994, 0.3332, 0.0555], ["N", 0.0, 0.5, 0.0685], ["N", 0.1667, 0.8333, 0.0685], ["N", 0.0, 0.0, 0.0685], ["N", 0.1667, 0.3333, 0.0685], ["N", 0.3333, 0.6667, 0.0685], ["N", 0.3333, 0.1667, 0.0685], ["N", 0.5, 0.5, 0.0685], ["N", 0.6667, 0.8333, 0.0685], ["N", 0.5, 0.0, 0.0685], ["N", 0.6667, 0.3333, 0.0685], ["N", 0.8333, 0.6667, 0.0685], ["N", 0.8333, 0.1667, 0.0685], ["Ga", 0.0, 0.5, 0.1099], ["Ga", 0.1667, 0.8333, 0.1099], ["Ga", 0.0, 0.0, 0.1099], ["Ga", 0.1667, 0.3333, 0.1099], ["Ga", 0.3333, 0.6667, 0.1099], ["Ga", 0.3333, 0.1667, 0.1099], ["Ga", 0.5, 0.5, 0.1099], ["Ga", 0.6667, 0.8333, 0.1099], ["Ga", 0.5, 0.0, 0.1099], ["Ga", 0.6667, 0.3333, 0.1099], ["Ga", 0.8333, 0.6667, 0.1099], ["Ga", 0.8333, 0.1667, 0.1099], ["N", 0.1667, 0.6667, 0.1235], ["N", 0.3333, 1.0, 0.1235], ["N", 0.1667, 0.1667, 0.1235], ["N", 0.3333, 0.5, 0.1235], ["N", 0.5, 0.8333, 0.1235], ["N", 0.5, 0.3333, 0.1235], ["N", 0.6667, 0.6667, 0.1235], ["N", 0.8333, 1.0, 0.1235], ["N", 0.6667, 0.1667, 0.1235], ["N", 0.8333, 0.5, 0.1235], ["N", 0.0, 0.8333, 0.1235], ["N", 1.0, 0.3333, 0.1235], ["Ga", 0.1667, 0.6667, 0.1649], ["Ga", 0.3333, 1.0, 0.1649], ["Ga", 0.1667, 0.1667, 0.1649], ["Ga", 0.3333, 0.5, 0.1649], ["Ga", 0.5, 0.8333, 0.1649], ["Ga", 0.5, 0.3333, 0.1649], ["Ga", 0.6667, 0.6667, 0.1649], ["Ga", 0.8333, 1.0, 0.1649], ["Ga", 0.6667, 0.1667, 0.1649], ["Ga", 0.8333, 0.5, 0.1649], ["Ga", 0.0, 0.8333, 0.1649], ["Ga", 1.0, 0.3333, 0.1649], ["N", 0.0, 0.5, 0.1784], ["N", 0.1667, 0.8333, 0.1784], ["N", 0.0, 0.0, 0.1784], ["N", 0.1667, 0.3333, 0.1784], ["N", 0.3333, 0.6667, 0.1784], ["N", 0.3333, 0.1667, 0.1784], ["N", 0.5, 0.5, 0.1784], ["N", 0.6667, 0.8333, 0.1784], ["N", 0.5, 0.0, 0.1784], ["N", 0.6667, 0.3333, 0.1784], ["N", 0.8333, 0.6667, 0.1784], ["N", 0.8333, 0.1667, 0.1784], ["Ga", 0.0, 0.5, 0.2198], ["Ga", 0.1667, 0.8333, 0.2198], ["Ga", 0.0, 0.0, 0.2198], ["Ga", 0.1667, 0.3333, 0.2198], ["Ga", 0.3333, 0.6667, 0.2198], ["Ga", 0.3333, 0.1667, 0.2198], ["Ga", 0.5, 0.5, 0.2198], ["Ga", 0.6667, 0.8333, 0.2198], ["Ga", 0.5, 0.0, 0.2198], ["Ga", 0.6667, 0.3333, 0.2198], ["Ga", 0.8333, 0.6667, 0.2198], ["Ga", 0.8333, 0.1667, 0.2198], ["N", 0.1667, 0.6667, 0.2334], ["N", 0.3333, 1.0, 0.2334], ["N", 0.1667, 0.1667, 0.2334], ["N", 0.3333, 0.5, 0.2334], ["N", 0.5, 0.8333, 0.2334], ["N", 0.5, 0.3333, 0.2334], ["N", 0.6667, 0.6667, 0.2334], ["N", 0.8333, 1.0, 0.2334], ["N", 0.6667, 0.1667, 0.2334], ["N", 0.8333, 0.5, 0.2334], ["N", 0.0, 0.8333, 0.2334], ["N", 1.0, 0.3333, 0.2334], ["H", 0.3333, 1.0, 0.255], ["H", 0.1667, 0.1667, 0.255], ["H", 0.3333, 0.5, 0.255], ["H", 0.5, 0.8333, 0.255], ["H", 0.6667, 0.6667, 0.255], ["H", 0.6667, 0.1667, 0.255], ["H", 0.8333, 0.5, 0.255], ["H", 0.0, 0.8333, 0.255], ["H", 1.0, 0.3333, 0.255], ["O", 0.1247, 0.3175, 0.9628], ["O", 0.3646, 0.7591, 0.8572], ["Ta", 0.3808, 0.0464, 0.9347], ["Nb", 0.0013, 0.8718, 0.6551], ["O", 0.4663, 0.2798, 0.8253], ["O", 0.899, 0.7536, 0.804], ["Ta", 0.5454, 0.9609, 0.7148], ["O", 0.9407, 0.088, 0.7074], ["Ta", 0.5017, 0.5326, 0.886], ["Nb", 0.4635, 0.3151, 0.6612], ["Nb", 0.1453, 0.347, 0.7683], ["O", 0.5991, 0.4292, 0.876], ["Ta", 0.3084, 0.9399, 0.7676], ["O", 0.5388, 0.6895, 0.6777], ["O", 0.4525, 0.702, 0.8082], ["O", 0.0518, 0.0376, 0.9636], ["O", 0.9455, 0.4191, 0.9619], ["O", 0.7117, 0.9588, 0.8623], ["O", 0.3312, 0.6834, 0.9578], ["O", 0.1991, 0.0394, 0.9193], ["O", 0.0461, 0.3978, 0.905], ["Ta", 0.1711, 0.3459, 0.8865], ["O", 0.0458, 0.3834, 0.7965], ["O", 0.5254, 0.4917, 0.6329], ["Nb", 0.671, 0.6488, 0.6606], ["Nb", 0.072, 0.8645, 0.8297], ["Nb", 0.0608, 0.0208, 0.7264], ["O", 0.8706, 0.7316, 0.964], ["O", 0.6347, 0.7048, 0.7719], ["O", 0.3394, 0.7848, 0.7681], ["O", 0.0669, 0.3615, 0.687], ["O", 0.719, 0.1291, 0.7258], ["O", 0.6784, 0.4576, 0.967], ["Ta", 0.4532, 0.6974, 0.7688], ["Ta", 0.9566, 0.2899, 0.9375], ["Nb", 0.1716, 0.6521, 0.8621], ["O", 0.6455, 0.8031, 0.6323], ["O", 0.5324, 0.9925, 0.6317], ["O", 0.3373, 0.1562, 0.9633], ["Ta", 0.4962, 0.8123, 0.6563], ["O", 0.9524, 0.9136, 0.8521], ["Nb", 0.8745, 0.0204, 0.8391], ["O", 0.1251, 0.4548, 0.8554], ["O", 0.6221, 0.594, 0.919], ["O", 0.6367, 0.4874, 0.6781], ["O", 0.4383, 0.0953, 0.7874], ["O", 0.5254, 0.1814, 0.6777], ["O", 0.6469, 0.9998, 0.6771], ["O", 0.8681, 0.927, 0.9217], ["O", 0.7485, 0.2997, 0.8108], ["O", 0.8395, 0.1898, 0.6311], ["O", 0.6653, 0.8523, 0.9636], ["Ta", 0.032, 0.8927, 0.9368], ["O", 0.8224, 0.2795, 0.678], ["O", 0.0973, 0.9727, 0.6898], ["O", 0.2346, 0.2984, 0.7996], ["O", 0.0106, 0.4987, 0.6326], ["O", 0.1405, 0.1956, 0.7469], ["O", 0.3443, 0.5601, 0.9004], ["O", 0.1318, 0.806, 0.86], ["Nb", 0.6717, 0.3166, 0.8868], ["O", 0.4269, 0.0059, 0.7334], ["O", 0.7144, 0.8673, 0.8159], ["O", 0.0023, 0.3352, 0.7432], ["O", 0.1781, 0.9666, 0.7458], ["O", 0.5445, 0.9854, 0.8219], ["Nb", 0.2442, 0.2497, 0.9442], ["O", 0.1607, 0.859, 0.9593], ["O", 0.1247, 0.8352, 0.6346], ["O", 0.842, 0.1227, 0.9632], ["O", 0.0777, 0.2083, 0.9174], ["Ta", 0.3576, 0.7267, 0.9201], ["O", 0.5687, 0.6817, 0.8625], ["O", 0.8363, 0.6994, 0.6322], ["O", 0.6535, 0.2978, 0.6303], ["O", 0.5669, 0.1639, 0.8599], ["O", 0.9026, 0.8895, 0.7469], ["Nb", 0.7691, 0.5791, 0.9356], ["O", 0.3522, 0.4112, 0.8583], ["O", 0.2108, 0.0559, 0.8315], ["O", 0.4027, 0.8298, 0.6888], ["O", 0.3486, 0.8925, 0.9129], ["O", 0.9065, 0.2032, 0.8391], ["O", 0.9925, 0.9996, 0.6324], ["O", 0.8358, 0.78, 0.6798], ["O", 0.3108, 0.5147, 0.7585], ["Ta", 0.9047, 0.2314, 0.7112], ["O", 0.9355, 0.7237, 0.9151], ["O", 0.3507, 0.1942, 0.6319], ["O", 0.8307, 0.376, 0.8642], ["O", 0.3297, 0.3358, 0.9086], ["O", 0.0255, 0.5845, 0.831], ["Nb", 0.8202, 0.8374, 0.784], ["O", 0.7841, 0.4363, 0.9173], ["O", 0.1701, 0.6518, 0.9005], ["Ta", 0.2859, 0.2513, 0.8326], ["Nb", 0.7335, 0.9659, 0.9321], ["O", 0.4862, 0.0161, 0.9618], ["O", 0.3416, 0.3043, 0.6849], ["Nb", 0.5635, 0.1713, 0.8205], ["O", 0.1736, 0.8556, 0.7977], ["O", 0.5543, 0.8308, 0.7383], ["O", 0.9433, 0.0248, 0.7999], ["O", 0.3497, 0.6991, 0.6323], ["O", 0.5533, 0.8369, 0.9139], ["O", 0.1177, 0.2002, 0.8593], ["O", 0.1398, 0.3273, 0.6308], ["Nb", 0.6533, 0.1652, 0.6555], ["Ta", 0.5496, 0.8323, 0.8397], ["O", 0.3844, 0.4043, 0.9638], ["Ta", 0.9379, 0.3854, 0.8295], ["Ta", 0.0036, 0.3453, 0.6497], ["O", 0.5203, 0.1923, 0.9146], ["O", 0.7908, 0.1581, 0.9158]]}, "structure_after_r2scan": {"lattice_angstrom": [[9.567, 5.524, 0.0], [-9.567, 5.524, 0.0], [0.0, 0.0, 47.255]], "sites_fractional": [["Ga", 0.0011, 0.5025, 0.593], ["Ga", 0.163, 0.8328, 0.5955], ["Ga", 0.0001, 0.0015, 0.5929], ["Ga", 0.167, 0.3326, 0.5926], ["Ga", 0.3339, 0.6682, 0.5938], ["Ga", 0.3358, 0.1682, 0.5942], ["Ga", 0.502, 0.4977, 0.5945], ["Ga", 0.6656, 0.83, 0.5938], ["Ga", 0.5016, 0.9975, 0.5927], ["Ga", 0.6655, 0.3314, 0.5922], ["Ga", 0.8328, 0.6688, 0.5935], ["Ga", 0.8338, 0.1675, 0.5917], ["N", 0.1674, 0.6696, 0.5807], ["N", 0.3325, 0.9978, 0.5816], ["N", 0.1679, 0.1662, 0.5801], ["N", 0.3353, 0.5008, 0.5811], ["N", 0.5009, 0.8319, 0.5793], ["N", 0.5006, 0.333, 0.5793], ["N", 0.6656, 0.6647, 0.5798], ["N", 0.8321, 0.9989, 0.5803], ["N", 0.6662, 0.165, 0.5789], ["N", 0.8334, 0.5012, 0.5807], ["N", 1.0, 0.8346, 0.5798], ["N", 0.0008, 0.3355, 0.579], ["Ga", 0.1671, 0.6677, 0.5392], ["Ga", 0.3328, 0.9995, 0.5396], ["Ga", 0.167, 0.1665, 0.5389], ["Ga", 0.3343, 0.5005, 0.5393], ["Ga", 0.5004, 0.8331, 0.5386], ["Ga", 0.4999, 0.3336, 0.5387], ["Ga", 0.6663, 0.6662, 0.5389], ["Ga", 0.8328, 0.9993, 0.5389], ["Ga", 0.6664, 0.1663, 0.5382], ["Ga", 0.8334, 0.5005, 0.539], ["Ga", 0.0002, 0.8334, 0.5389], ["Ga", 0.0002, 0.3339, 0.5383], ["N", 0.0, 0.5, 0.5252], ["N", 0.1667, 0.8333, 0.5252], ["N", 0.0, 0.0, 0.5252], ["N", 0.1667, 0.3333, 0.5252], ["N", 0.3333, 0.6667, 0.5252], ["N", 0.3333, 0.1667, 0.5252], ["N", 0.5, 0.5, 0.5252], ["N", 0.6667, 0.8333, 0.5252], ["N", 0.5, 0.0, 0.5252], ["N", 0.6667, 0.3333, 0.5252], ["N", 0.8333, 0.6667, 0.5252], ["N", 0.8333, 0.1667, 0.5252], ["Ga", 0.0, 0.5, 0.4838], ["Ga", 0.1667, 0.8333, 0.4838], ["Ga", 0.0, 0.0, 0.4838], ["Ga", 0.1667, 0.3333, 0.4838], ["Ga", 0.3333, 0.6667, 0.4838], ["Ga", 0.3333, 0.1667, 0.4838], ["Ga", 0.5, 0.5, 0.4838], ["Ga", 0.6667, 0.8333, 0.4838], ["Ga", 0.5, 0.0, 0.4838], ["Ga", 0.6667, 0.3333, 0.4838], ["Ga", 0.8333, 0.6667, 0.4838], ["Ga", 0.8333, 0.1667, 0.4838], ["N", 0.1667, 0.6667, 0.4703], ["N", 0.3333, 1.0, 0.4703], ["N", 0.1667, 0.1667, 0.4703], ["N", 0.3333, 0.5, 0.4703], ["N", 0.5, 0.8333, 0.4703], ["N", 0.5, 0.3333, 0.4703], ["N", 0.6667, 0.6667, 0.4703], ["N", 0.8333, 1.0, 0.4703], ["N", 0.6667, 0.1667, 0.4703], ["N", 0.8333, 0.5, 0.4703], ["N", 0.0, 0.8333, 0.4703], ["N", 1.0, 0.3333, 0.4703], ["Ga", 0.1667, 0.6667, 0.4289], ["Ga", 0.3333, 1.0, 0.4289], ["Ga", 0.1667, 0.1667, 0.4289], ["Ga", 0.3333, 0.5, 0.4289], ["Ga", 0.5, 0.8333, 0.4289], ["Ga", 0.5, 0.3333, 0.4289], ["Ga", 0.6667, 0.6667, 0.4289], ["Ga", 0.8333, 1.0, 0.4289], ["Ga", 0.6667, 0.1667, 0.4289], ["Ga", 0.8333, 0.5, 0.4289], ["Ga", 0.0, 0.8333, 0.4289], ["Ga", 1.0, 0.3333, 0.4289], ["N", 0.0, 0.5, 0.4153], ["N", 0.1667, 0.8333, 0.4153], ["N", 0.0, 0.0, 0.4153], ["N", 0.1667, 0.3333, 0.4153], ["N", 0.3333, 0.6667, 0.4153], ["N", 0.3333, 0.1667, 0.4153], ["N", 0.5, 0.5, 0.4153], ["N", 0.6667, 0.8333, 0.4153], ["N", 0.5, 0.0, 0.4153], ["N", 0.6667, 0.3333, 0.4153], ["N", 0.8333, 0.6667, 0.4153], ["N", 0.8333, 0.1667, 0.4153], ["Ga", 0.0, 0.5, 0.3739], ["Ga", 0.1667, 0.8333, 0.3739], ["Ga", 0.0, 0.0, 0.3739], ["Ga", 0.1667, 0.3333, 0.3739], ["Ga", 0.3333, 0.6667, 0.3739], ["Ga", 0.3333, 0.1667, 0.3739], ["Ga", 0.5, 0.5, 0.3739], ["Ga", 0.6667, 0.8333, 0.3739], ["Ga", 0.5, 0.0, 0.3739], ["Ga", 0.6667, 0.3333, 0.3739], ["Ga", 0.8333, 0.6667, 0.3739], ["Ga", 0.8333, 0.1667, 0.3739], ["N", 0.1667, 0.6667, 0.3604], ["N", 0.3333, 1.0, 0.3604], ["N", 0.1667, 0.1667, 0.3604], ["N", 0.3333, 0.5, 0.3604], ["N", 0.5, 0.8333, 0.3604], ["N", 0.5, 0.3333, 0.3604], ["N", 0.6667, 0.6667, 0.3604], ["N", 0.8333, 1.0, 0.3604], ["N", 0.6667, 0.1667, 0.3604], ["N", 0.8333, 0.5, 0.3604], ["N", 0.0, 0.8333, 0.3604], ["N", 1.0, 0.3333, 0.3604], ["H", 0.3333, 1.0, 0.3388], ["H", 0.1667, 0.1667, 0.3388], ["H", 0.3333, 0.5, 0.3388], ["H", 0.5, 0.8333, 0.3388], ["H", 0.6667, 0.6667, 0.3388], ["H", 0.6667, 0.1667, 0.3388], ["H", 0.8333, 0.5, 0.3388], ["H", 0.0, 0.8333, 0.3388], ["H", 1.0, 0.3333, 0.3388], ["Ga", 0.9955, 0.4909, 0.9988], ["Ga", 0.1642, 0.8342, 0.9986], ["Ga", 0.0045, 0.0047, 0.0016], ["Ga", 0.1646, 0.3366, 0.0021], ["Ga", 0.3346, 0.6701, 0.9977], ["Ga", 0.3357, 0.1637, 0.0031], ["Ga", 0.4888, 0.4866, 0.9979], ["Ga", 0.6664, 0.8322, 0.0016], ["Ga", 0.5002, 0.002, 0.0008], ["Ga", 0.6712, 0.3481, 0.9995], ["Ga", 0.835, 0.6707, 0.0013], ["Ga", 0.8327, 0.1598, 0.001], ["N", 0.1641, 0.6641, 0.0108], ["N", 0.3311, 0.9952, 0.0146], ["N", 0.1719, 0.1726, 0.0147], ["N", 0.3326, 0.5052, 0.0131], ["N", 0.4988, 0.834, 0.0134], ["N", 0.5003, 0.3318, 0.0145], ["N", 0.6587, 0.6584, 0.0121], ["N", 0.8344, 0.9961, 0.0152], ["N", 0.6693, 0.1738, 0.0118], ["N", 0.8407, 0.506, 0.0141], ["N", 0.0029, 0.8371, 0.0146], ["N", 0.9958, 0.3289, 0.0149], ["Ga", 0.1662, 0.6662, 0.0535], ["Ga", 0.3324, 0.9985, 0.0553], ["Ga", 0.1672, 0.1675, 0.0555], ["Ga", 0.334, 0.5016, 0.0545], ["Ga", 0.499, 0.8329, 0.0547], ["Ga", 0.5005, 0.3339, 0.0553], ["Ga", 0.665, 0.6648, 0.0543], ["Ga", 0.8338, 0.9996, 0.0557], ["Ga", 0.6672, 0.1684, 0.0542], ["Ga", 0.8349, 0.5008, 0.055], ["Ga", 0.0011, 0.834, 0.0552], ["Ga", 0.9993, 0.3331, 0.0555], ["N", 0.0, 0.5, 0.0685], ["N", 0.1667, 0.8333, 0.0685], ["N", 0.0, 0.0, 0.0685], ["N", 0.1667, 0.3333, 0.0685], ["N", 0.3333, 0.6667, 0.0685], ["N", 0.3333, 0.1667, 0.0685], ["N", 0.5, 0.5, 0.0685], ["N", 0.6667, 0.8333, 0.0685], ["N", 0.5, 0.0, 0.0685], ["N", 0.6667, 0.3333, 0.0685], ["N", 0.8333, 0.6667, 0.0685], ["N", 0.8333, 0.1667, 0.0685], ["Ga", 0.0, 0.5, 0.1099], ["Ga", 0.1667, 0.8333, 0.1099], ["Ga", 0.0, 0.0, 0.1099], ["Ga", 0.1667, 0.3333, 0.1099], ["Ga", 0.3333, 0.6667, 0.1099], ["Ga", 0.3333, 0.1667, 0.1099], ["Ga", 0.5, 0.5, 0.1099], ["Ga", 0.6667, 0.8333, 0.1099], ["Ga", 0.5, 0.0, 0.1099], ["Ga", 0.6667, 0.3333, 0.1099], ["Ga", 0.8333, 0.6667, 0.1099], ["Ga", 0.8333, 0.1667, 0.1099], ["N", 0.1667, 0.6667, 0.1235], ["N", 0.3333, 1.0, 0.1235], ["N", 0.1667, 0.1667, 0.1235], ["N", 0.3333, 0.5, 0.1235], ["N", 0.5, 0.8333, 0.1235], ["N", 0.5, 0.3333, 0.1235], ["N", 0.6667, 0.6667, 0.1235], ["N", 0.8333, 1.0, 0.1235], ["N", 0.6667, 0.1667, 0.1235], ["N", 0.8333, 0.5, 0.1235], ["N", 0.0, 0.8333, 0.1235], ["N", 1.0, 0.3333, 0.1235], ["Ga", 0.1667, 0.6667, 0.1649], ["Ga", 0.3333, 1.0, 0.1649], ["Ga", 0.1667, 0.1667, 0.1649], ["Ga", 0.3333, 0.5, 0.1649], ["Ga", 0.5, 0.8333, 0.1649], ["Ga", 0.5, 0.3333, 0.1649], ["Ga", 0.6667, 0.6667, 0.1649], ["Ga", 0.8333, 1.0, 0.1649], ["Ga", 0.6667, 0.1667, 0.1649], ["Ga", 0.8333, 0.5, 0.1649], ["Ga", 0.0, 0.8333, 0.1649], ["Ga", 1.0, 0.3333, 0.1649], ["N", 0.0, 0.5, 0.1784], ["N", 0.1667, 0.8333, 0.1784], ["N", 0.0, 0.0, 0.1784], ["N", 0.1667, 0.3333, 0.1784], ["N", 0.3333, 0.6667, 0.1784], ["N", 0.3333, 0.1667, 0.1784], ["N", 0.5, 0.5, 0.1784], ["N", 0.6667, 0.8333, 0.1784], ["N", 0.5, 0.0, 0.1784], ["N", 0.6667, 0.3333, 0.1784], ["N", 0.8333, 0.6667, 0.1784], ["N", 0.8333, 0.1667, 0.1784], ["Ga", 0.0, 0.5, 0.2198], ["Ga", 0.1667, 0.8333, 0.2198], ["Ga", 0.0, 0.0, 0.2198], ["Ga", 0.1667, 0.3333, 0.2198], ["Ga", 0.3333, 0.6667, 0.2198], ["Ga", 0.3333, 0.1667, 0.2198], ["Ga", 0.5, 0.5, 0.2198], ["Ga", 0.6667, 0.8333, 0.2198], ["Ga", 0.5, 0.0, 0.2198], ["Ga", 0.6667, 0.3333, 0.2198], ["Ga", 0.8333, 0.6667, 0.2198], ["Ga", 0.8333, 0.1667, 0.2198], ["N", 0.1667, 0.6667, 0.2334], ["N", 0.3333, 1.0, 0.2334], ["N", 0.1667, 0.1667, 0.2334], ["N", 0.3333, 0.5, 0.2334], ["N", 0.5, 0.8333, 0.2334], ["N", 0.5, 0.3333, 0.2334], ["N", 0.6667, 0.6667, 0.2334], ["N", 0.8333, 1.0, 0.2334], ["N", 0.6667, 0.1667, 0.2334], ["N", 0.8333, 0.5, 0.2334], ["N", 0.0, 0.8333, 0.2334], ["N", 1.0, 0.3333, 0.2334], ["H", 0.3333, 1.0, 0.255], ["H", 0.1667, 0.1667, 0.255], ["H", 0.3333, 0.5, 0.255], ["H", 0.5, 0.8333, 0.255], ["H", 0.6667, 0.6667, 0.255], ["H", 0.6667, 0.1667, 0.255], ["H", 0.8333, 0.5, 0.255], ["H", 0.0, 0.8333, 0.255], ["H", 1.0, 0.3333, 0.255], ["O", 0.1256, 0.3124, 0.9631], ["O", 0.3716, 0.741, 0.8576], ["Ta", 0.3741, 0.0297, 0.9353], ["Nb", 0.9972, 0.8638, 0.6544], ["O", 0.4654, 0.2613, 0.8264], ["O", 0.899, 0.7376, 0.8019], ["Ta", 0.5541, 0.9616, 0.7146], ["O", 0.9542, 0.0955, 0.7074], ["Ta", 0.505, 0.5154, 0.8859], ["Nb", 0.4639, 0.3089, 0.6617], ["Nb", 0.1487, 0.3396, 0.7684], ["O", 0.5982, 0.4079, 0.8771], ["Ta", 0.3118, 0.9324, 0.7662], ["O", 0.5348, 0.6836, 0.6774], ["O", 0.4538, 0.6927, 0.8065], ["O", 0.0527, 0.0309, 0.9638], ["O", 0.9561, 0.422, 0.9614], ["O", 0.716, 0.9396, 0.8618], ["O", 0.3368, 0.6751, 0.9574], ["O", 0.1982, 0.0286, 0.919], ["O", 0.0479, 0.3863, 0.9041], ["Ta", 0.1743, 0.3327, 0.8861], ["O", 0.0415, 0.365, 0.797], ["O", 0.5258, 0.4885, 0.633], ["Nb", 0.6678, 0.6428, 0.6606], ["Nb", 0.0745, 0.8462, 0.8274], ["Nb", 0.063, 0.0144, 0.7255], ["O", 0.8738, 0.723, 0.9636], ["O", 0.636, 0.6943, 0.7702], ["O", 0.3398, 0.7747, 0.7657], ["O", 0.0718, 0.3705, 0.6868], ["O", 0.7283, 0.13, 0.7254], ["O", 0.68, 0.4503, 0.9667], ["Ta", 0.4547, 0.6891, 0.7672], ["Ta", 0.9619, 0.2877, 0.9375], ["Nb", 0.1765, 0.6382, 0.8615], ["O", 0.6474, 0.8032, 0.6324], ["O", 0.5339, 0.9917, 0.6315], ["O", 0.3388, 0.1505, 0.9635], ["Ta", 0.4983, 0.8109, 0.656], ["O", 0.9535, 0.8925, 0.8507], ["Nb", 0.8788, 0.0023, 0.8382], ["O", 0.1303, 0.441, 0.8551], ["O", 0.6263, 0.5855, 0.9189], ["O", 0.6339, 0.4824, 0.6787], ["O", 0.437, 0.0782, 0.7886], ["O", 0.5299, 0.1774, 0.678], ["O", 0.653, 0.9976, 0.6766], ["O", 0.8715, 0.9212, 0.9216], ["O", 0.7486, 0.2822, 0.8116], ["O", 0.8409, 0.1897, 0.6308], ["O", 0.6716, 0.8509, 0.9635], ["Ta", 0.03, 0.8859, 0.9364], ["O", 0.826, 0.2781, 0.6779], ["O", 0.0946, 0.9616, 0.6897], ["O", 0.2446, 0.3001, 0.8001], ["O", 0.0098, 0.4988, 0.6324], ["O", 0.139, 0.188, 0.7485], ["O", 0.3492, 0.5478, 0.9003], ["O", 0.1487, 0.7995, 0.8573], ["Nb", 0.6723, 0.2948, 0.8881], ["O", 0.4373, 0.008, 0.7338], ["O", 0.7169, 0.8482, 0.8154], ["O", 0.0122, 0.341, 0.7431], ["O", 0.1846, 0.9679, 0.7456], ["O", 0.5482, 0.9702, 0.8226], ["Nb", 0.2464, 0.2444, 0.9448], ["O", 0.1662, 0.8576, 0.9592], ["O", 0.1224, 0.8306, 0.6341], ["O", 0.8423, 0.1221, 0.963], ["O", 0.0807, 0.2004, 0.918], ["Ta", 0.3627, 0.716, 0.9195], ["O", 0.5709, 0.6613, 0.8615], ["O", 0.8341, 0.6939, 0.6322], ["O", 0.6554, 0.2967, 0.6305], ["O", 0.5655, 0.1457, 0.8607], ["O", 0.9065, 0.881, 0.7454], ["Nb", 0.7727, 0.5691, 0.9351], ["O", 0.3533, 0.3943, 0.8587], ["O", 0.2016, 0.041, 0.8271], ["O", 0.4084, 0.8332, 0.6889], ["O", 0.347, 0.878, 0.9132], ["O", 0.9099, 0.1859, 0.8398], ["O", 0.9905, 0.9949, 0.6325], ["O", 0.8326, 0.7749, 0.6797], ["O", 0.3151, 0.5055, 0.7576], ["Ta", 0.9149, 0.2373, 0.7111], ["O", 0.9387, 0.7158, 0.915], ["O", 0.3522, 0.1902, 0.6322], ["O", 0.8292, 0.3528, 0.8652], ["O", 0.3325, 0.3234, 0.909], ["O", 0.0209, 0.5653, 0.8325], ["Nb", 0.82, 0.8223, 0.7823], ["O", 0.7863, 0.4239, 0.9176], ["O", 0.1732, 0.6397, 0.8997], ["Ta", 0.2859, 0.2366, 0.832], ["Nb", 0.7363, 0.9618, 0.9317], ["O", 0.4824, 0.0046, 0.9625], ["O", 0.3399, 0.2919, 0.6856], ["Nb", 0.5638, 0.1545, 0.8213], ["O", 0.1725, 0.8343, 0.7958], ["O", 0.5633, 0.8316, 0.7381], ["O", 0.9398, 0.011, 0.7985], ["O", 0.3508, 0.6988, 0.6322], ["O", 0.558, 0.8299, 0.9136], ["O", 0.1213, 0.1832, 0.8599], ["O", 0.1398, 0.3264, 0.6309], ["Nb", 0.657, 0.1629, 0.6551], ["Ta", 0.5543, 0.8157, 0.8391], ["O", 0.3849, 0.3995, 0.9642], ["Ta", 0.9365, 0.3659, 0.83], ["Ta", 0.0047, 0.3471, 0.6494], ["O", 0.5187, 0.1741, 0.9154], ["O", 0.7921, 0.1519, 0.9154]]}, "definitions": "The barrier for holes is the channel's valence edge less the insulator's, and that for electrons is the insulator's conduction edge less the channel's. By our own rule, the glass's valence edge passes over one filled level for every 20 anions, which in oxides usually puts it 0.2 to 0.7 eV under the highest, and with nitrogen can put it further. Its conduction edge passes over up to as many empty levels that are spread over fewer than ten atoms.", "run_times": ["r²SCAN and HSE06 on the channel's crystal (4 atoms): 11 s on 16 vCPUs (Intel Xeon).", "melt, quench and vibrations of the glass with PET-MAD, 6 runs (98 atoms): 1,525 to 1,622 s each on 4 vCPUs (AMD EPYC).", "r²SCAN relaxation of the glass in the DFT code, 6 runs (98 atoms): 204 to 607 s each on 16 vCPUs (AMD EPYC, Intel Xeon).", "levels of the glass in the DFT code, once with HSE06 and twice with dielectric-dependent PBE0, 6 runs (98 atoms): 235 to 574 s each on 16 vCPUs (AMD EPYC, Intel Xeon).", "melt and quench of the insulator on the channel with PET-MAD, 10 runs (282 atoms): 754 to 1,486 s each on 16 vCPUs (AMD EPYC, Intel Xeon).", "r²SCAN relaxation of the stack in the DFT code, 10 runs (372 atoms): 344 to 910 s each on 16 vCPUs (AMD EPYC, Intel Xeon)."]}